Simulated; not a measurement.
{"formula": "SrBi2Ta2O9", "space_group": "Cmc2_1", "property": "band gap", "method": {"name": "HSE06, without phonons or spin–orbit coupling, but for the values that name the coupling", "program": "dft", "known_error": "In our tests on 25 oxides of early transition metals to which it gave 2 to 4 eV, HSE06 missed the measured gap, mostly an edge of absorption, by 0.4 eV on average, and was usually too wide."}, "notes": ["HSE06's band edges were sought on its k-mesh, at points where the ground state's bands lie at or near their edges, and where its own levels pointed to a narrower gap. So a place that symmetry doesn't fix is usually taken from those bands, and is only rough.", "The change that spin–orbit coupling makes to the gap is from HSE06 made self-consistent with it.", "Coordinates of k are in the reciprocal axes of the conventional cell.", "The remaining notes are on the crystal's structure and ground state.", "A crystal with this formula and space group has been made, but this one began from another, predicted structure, and needn't have the same arrangement of atoms."], "values": {"band_gap_eV": 3.58, "gap_type": "indirect", "valence_top_at": "Γ", "conduction_bottom_at": "near k = (0, 0.44, 0.36)", "least_direct_gap_eV": 3.63, "least_direct_gap_at": "near k = (0, 0.44, 0.36)", "band_gap_with_spin_orbit_eV": 3.3, "least_direct_gap_with_spin_orbit_eV": 3.34}, "measured": ["Measured: band gap 3.94 eV (photoconductivity)."], "structure": {"cell": {"a": 30.001, "b": 5.529, "c": 5.512}, "sites": [["Sr", "4a", 0, 0.2452, 0], ["Bi", "8b", 0.1978, 0.2712, 0.4362], ["Ta", "8b", 0.0691, 0.2536, 0.4998], ["O", "4a", 0, 0.2088, 0.4981], ["O", "8b", 0.0556, 0.499, 0.7497], ["O", "8b", 0.0685, 0.0012, 0.2477], ["O", "8b", 0.131, 0.3241, 0.4983], ["O", "8b", 0.2154, 0.39, 0.7851]], "relaxed_in": "r²SCAN+rVV10", "starting_structure": "a calculated one from the Alexandria database"}, "ground_state": {"method": "r²SCAN+rVV10", "program": "dft", "energy_above_hull_meV_per_atom": 120, "band_gap_eV": 2.67, "band_gap_with_spin_orbit_eV": 2.4, "magnetic_order": "none"}, "notes_on_the_results": {"notes": ["The remaining notes are on the crystal's structure and ground state.", "The crystal lies 120 meV per atom above another structure of this formula, a measured one (COD 1525918) in space group Cmc2_1 too but with its atoms arranged differently."]}, "run_times": {"this_property": ["HSE06 single point with band energies, 2 runs (28 atoms): 48 s (9 k-points, bands at 3 k-points) and 92 s (20 k-points, bands at 6 k-points) on 16 vCPUs (AMD EPYC).", "HSE06+SOC single point with band energies (28 atoms, 9 k-points, bands at 3 k-points): 4.7 min on 32 vCPUs (AMD EPYC).", "Together these used 3.1 vCPU-hours."]}}